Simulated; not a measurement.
{"formula": "Cs6Au5I", "space_group": "C2/m", "property": "relaxed structure and formation energy", "method": {"name": "r²SCAN", "program": "our DFT code", "known_error": "On alloys and other crystals with few anions or none in our tests, it missed measured formation enthalpies by 0.05 eV per atom and volumes by 1.5% on average. Its competing phases and elements may have used any of our builds. Put on one zero, their energies agreed within 0.13 meV per atom in nine of ten, but about one magnetic run in fifty ended in another state."}, "notes": ["A learned potential took the relaxation's first steps, and DFT finished it. No distortion of lower symmetry was looked for, except any that an order of spins or orbitals brings, so the crystal may be unstable against one.", "The values with spin–orbit coupling rest on a further run, with no atom moved. All the others leave it out. In our tests on six compounds, our DFT code and VASP differed by 0.01 eV per atom on average in the coupling's effect on the formation energy.", "The hull is built from a list of measured and predicted phases of these elements, in the same method. Most of those were relaxed by a learned potential and then loosely by DFT, which in a few left the potential's cell as it was.", "In our tests the cohesive energies of 22 transition metals missed by 0.4 eV per atom on average, and a compound carries its elements' errors in proportion.", "A label such as Cs1 counts that element's sites, in the structure's order.", "The formation energy is relative to bcc Cs, fcc Au and solid I₂.", "Our list of phases has no other structure of this formula, so none was compared.", "In an intermetallic compound, boride, carbide or silicide of a transition metal, the gap in r²SCAN can be too wide as well as too narrow."], "values": {"formation_energy_eV_per_atom": -0.543, "energy_above_hull_meV_per_atom": 59, "cohesive_energy_eV_per_atom": 2.41, "band_gap_eV": 2.83, "gap_is_direct": true, "least_direct_gap_eV": 2.83, "density_g_per_cm3": 5.28, "volume_Å3_per_atom": 50.04, "magnetic_order": "none", "formation_energy_with_spin_orbit_eV_per_atom": -0.487, "band_gap_with_spin_orbit_eV": 2.78, "least_direct_gap_with_spin_orbit_eV": 2.78, "dimensions_of_bonding": 3, "is_polar": false, "nearest_neighbours_Å": {"Cs–Au": 3.58, "Cs–I": 3.79}, "neighbours": {"Cs1": "5 Au (1 at 3.58, 2 at 3.66 and 2 at 3.67 Å) and 1 I at 3.79 Å", "Cs2": "5 Au at 3.62 to 3.70 Å and 1 I at 3.80 Å", "Au1": "6 Cs (2 at 3.58 and 4 at 3.70 Å) [octahedron, angles 86 to 94°]", "Au2": "6 Cs (2 at 3.62, 2 at 3.66 and 2 at 3.70 Å) [octahedron, angles 88 to 94°]", "Au3": "6 Cs (4 at 3.67 and 2 at 3.68 Å) [octahedron]", "I": "6 Cs (2 at 3.79 and 4 at 3.80 Å) [ICs₆ octahedron]"}, "lowest_mixture_of_other_formulas": [{"formula": "CsAu", "space_group": "Cmcm", "share_of_atoms": 0.833, "formation_energy_eV_per_atom": -0.366, "structure_is_from": "Alexandria"}, {"formula": "CsI", "space_group": "Pm-3m", "share_of_atoms": 0.167, "formation_energy_eV_per_atom": -1.78, "structure_is_from": "the Materials Project"}], "energy_above_that_mixture_meV_per_atom": 59}, "structure": {"cell": {"a": 9.027, "b": 15.632, "c": 9.03, "beta": 109.52}, "sites": [["Cs", "4i", 0.2402, 0, 0.7545], ["Cs", "8j", 0.2422, 0.1723, 0.2437], ["Au", "2a", 0, 0, 0], ["Au", "4g", 0, 0.3378, 0], ["Au", "4h", 0, 0.1674, 0.5], ["I", "2d", 0, 0.5, 0.5]], "relaxed_in": "r²SCAN", "before_relaxation": {"source": "a calculated one from the Alexandria database", "space_group": "C2/m", "cell": {"a": 9.162, "b": 15.858, "c": 9.168, "beta": 109.49}, "sites": [["Cs", "4i", 0.2429, 0, 0.7547], ["Cs", "8j", 0.244, 0.171, 0.2449], ["Au", "2a", 0, 0, 0], ["Au", "4g", 0, 0.336, 0], ["Au", "4h", 0, 0.1673, 0.5], ["I", "2d", 0, 0.5, 0.5]]}}, "notes_on_the_results": {"notes": ["The CsAu in the mixture lies 6 meV per atom below a measured form, which is in space group Pm-3m (COD 1517937).", "The relaxed crystal is itself among the listed phases, one from Alexandria.", "No moments survive from a start with parallel spins.", "The band gap is direct, at Γ. The conduction bands are as low at the zone-boundary point k = (0.5, 0.5, −0.5), to within 0.01 eV. Here k is in the reciprocal axes of the conventional cell."]}, "run_times": {"relaxation_and_ground_state": ["The learned potential PET-MAD, first guess at the structure, which DFT may not use (12 atoms): 10 s on 4 vCPUs (Intel Xeon).", "Our DFT code, r²SCAN single point, 2 runs (12 atoms): 9 s (16 k-points) and 31 s (3×3×3 k-mesh, spin-polarised) on 4 vCPUs.", "Our DFT code, r²SCAN relaxation, 2 runs (12 atoms): 9 s (4×4×4 k-mesh, 2 steps) and 20 s (3×3×3 k-mesh, 5 steps) on 16 vCPUs (Intel Xeon).", "Our DFT code, r²SCAN single point with band energies, 2 runs (12 atoms, 3×3×3 k-mesh): 7 s (bands at 58 k-points) and 21 s (bands at 47 k-points) on 16 vCPUs.", "Our DFT code, r²SCAN+SOC single point with band energies (12 atoms, 16 k-points, bands at 8 k-points): 14 s on 16 vCPUs (Intel Xeon).", "Together these used 22 vCPU-minutes."]}}